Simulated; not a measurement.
{"formula": "EuGa2As2O7", "space_group": "R32", "property": "Mössbauer parameters", "of": {"nucleus": "151Eu"}, "method": {"name": "r²SCAN", "program": "dft", "known_error": "In our tests its isomer shifts missed 26 measured ones by 1.3 mm/s on average, of a range of 14."}, "notes": ["The parameters are for atoms at rest. Velocities are for the γ ray of 21.54 keV. The coupling is eQVzz, for the ground level's tabulated quadrupole moment Q of +903 mb (Stone, IAEA, INDC(NDS)-0833, 2021).", "The isomer shift is against EuF₃, from the density at the nucleus by a straight line that is fitted to the measured shifts of 26 sites. It spreads the shifts of Eu(II) about half as widely again as they are measured. For Eu(III) it has held only in oxides and a fluoride. Beside Cl and Br, r²SCAN left that ion partly divalent, and its shift 4 mm/s too low. We haven't compared this nucleus's calculated couplings with measured ones.", "Spin–orbit coupling is left out, which can move the gradients at and beside Eu. In our tests it moved some heavy elements' by next to nothing, and Bi's in Bi₂Se₃ by over half.", "The gradients are those of the magnetic state, whose order, uneven filling of the orbitals or slight distortion can give a site a gradient or an asymmetry that the structure's symmetry forbids.", "The line was fitted to shifts from −13.6 to +0.8 mm/s, so one outside that range may be further off.", "The remaining notes are on the crystal's structure and ground state.", "r²SCAN can make the volume of a compound of divalent Eu 5% too small.", "r²SCAN puts europium's filled 4f states too high, so the real gap may be much wider than r²SCAN's.", "r²SCAN can choose the wrong magnetic order, or give one to a crystal that really has none."], "caution": "The crystal's structure or ground state is in some doubt; see the notes after the results.", "structure": {"cell": {"a": 5.255, "c": 24.206}, "sites": [["Eu", "3a", 0, 0, 0], ["Ga", "6c", 0, 0, 0.4271], ["As", "6c", 0, 0, 0.231], ["O", "3b", 0, 0, 0.5], ["O", "18f", 0.0212, 0.3989, 0.9356]], "relaxed_in": "r²SCAN", "starting_structure": "a calculated one from the Alexandria database"}, "values": {"sites": {"Eu": {"isomer_shift_mm_per_s": -14.4, "quadrupole_coupling_mm_per_s": -9.95, "Vzz_1e21_V_per_m2": -7.92, "asymmetry": 0, "Vzz_axis": "along c"}}}, "ground_state": {"method": "r²SCAN", "program": "dft", "energy_above_hull_meV_per_atom": 48, "magnetic_order": "ferromagnetic", "kind_of_order_is_decided_in_this_method": false}, "notes_on_the_results": {"notes": ["No hyperfine field is given, since in our tests at Eu and Gd its contact part was 3 to 8 times the whole measured field.", "The remaining notes are on the crystal's structure and ground state.", "The magnetic order is undecided, since the lowest states are too close to rank with confidence."]}, "run_times": {"this_property": ["r²SCAN single point with electric field gradients (12 atoms, 196 k-points, spin-polarised): 1.7 min on 4 vCPUs (Intel Xeon)."]}}